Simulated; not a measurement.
{"formula": "Ca5Sn2As6", "space_group": "Pbam", "property": "point defect", "of": {"defect": "interstitial H"}, "method": {"name": "DD-RSH-CAM supercell at one k-point, with the atoms held where r²SCAN+rVV10 left them after a search in PBEsol, and corrected for its size", "program": "VASP 6.6.1, with our DFT code for the band gap and the permittivities, and pydefect 0.10.1 for the correction", "known_error": "Hydrogen's levels were 0.13 eV from measured ones on average in eight semiconductors."}, "notes": ["Charges from +1 to −1 were calculated, in a supercell of 78 atoms whose images lie 11.8 Å apart. There, at one mean-value k-point, away from Γ, VASP relaxed eleven defect structures with PBEsol, and then, with r²SCAN+rVV10, the best at each charge that the defect held. A relaxation stops, often at its first step in the second functional, once it is predicted to gain under 4 meV more in the first or 8 meV in the second, and that gain is counted. One that runs out of steps may have up to 50 meV left. The size correction (after Kumagai and Oba) uses a static permittivity of 18 to 21 by axis.", "VASP then ran DD-RSH-CAM on three of the defect's structures and on the perfect cell, with the atoms held. Those are the states that were stable in r²SCAN or might become so, and the hybrid hasn't tested any other charge. The valence-band top is the perfect cell's highest level, moved by r²SCAN's step from its k-point to the true top, and the gap of 0.8 eV is DD-RSH-CAM's by our DFT code. These values leave out spin–orbit coupling, which hardly changes the ground state's gap. DD-RSH-CAM's share of exact exchange falls from 100% at short range to 9% at long range, which is the inverse of the crystal's electronic permittivity, and is half way between at 0.4 Å.", "Only its likeliest places were calculated, so a lower one may have been missed. Only the nearest neighbours are listed, so longer bonds may be left out."], "caution": "Some of these results are doubtful; see the notes after them.", "structure": {"cell": {"a": 11.806, "b": 13.577, "c": 4.124}, "sites": [["Ca", "2a", 0, 0, 0], ["Ca", "4g", 0.1234, 0.2396, 0], ["Ca", "4g", 0.128, 0.5656, 0], ["Sn", "4h", 0.2141, 0.8927, 0.5], ["As", "4g", 0.1259, 0.7982, 0], ["As", "4h", 0.0674, 0.3877, 0.5], ["As", "4h", 0.1693, 0.0808, 0.5]], "relaxed_in": "r²SCAN+rVV10", "starting_structure": "a calculated one from the Materials Project"}, "values": {"host_band_gap_eV": 0.84, "stable_charges": [1, -1], "further_charges_may_be_stable": true, "transition_levels": [{"charges": "+1/-1", "above_valence_band_eV": 0.82, "below_conduction_band_eV": 0.02}]}, "ground_state": {"method": "r²SCAN+rVV10", "program": "our DFT code", "energy_above_hull_meV_per_atom": 0, "magnetic_order": "none"}, "notes_on_the_results": {"notes": ["As the Fermi level rises through the gap, the defect's charge goes from +1 to −1. (+1/−1) lies 0.82 eV above the valence-band top and 0.02 eV below the conduction-band bottom. It takes more than one electron at once, but there the charge 0 lies 0.01 eV higher by a hydrogen-like estimate, so near that a negative U isn't shown.", "Counting from the valence-band top, the study from r²SCAN+rVV10's energies, in HSE06's gap of 0.8 eV, has (+1/−1) at 0.69 eV. That puts (+1/−1) 0.11 eV below HSE06's conduction-band bottom.", "At a charge of +1, it has 1 As at 1.56 Å. At a charge of −1, it has 1 As at 1.63 Å.", "The level (+1/−1) lies so near the conduction-band bottom that the charge −1 may not be stable.", "The remaining notes are on the crystal's structure and ground state.", "At its size, the gap in r²SCAN+rVV10 is typically 20 to 40% too narrow, by our tests, and can be under half the real one."]}, "run_times": {"this_property": ["Our DFT code, r²SCAN DFPT permittivity and Born charges with their ground state (26 atoms, 72 k-points, further k-points of its own for the field's response): 5.9 min on 16 vCPUs (AMD EPYC).", "Our DFT code, RPA@r²SCAN dielectric matrix at one q-point with its ground state (26 atoms, 2 k-points, 2,757 empty bands, 100 eV screening cutoff): 3.1 min on 16 vCPUs (AMD EPYC).", "Our DFT code, DD-RSH-CAM single point (26 atoms, 24 k-points): 7.7 min on 32 vCPUs (Intel Xeon).", "Our DFT code, DD-RSH-CAM's screened stand-in single point with band energies (26 atoms, 24 k-points, bands at 7 k-points): 5.8 min on 32 vCPUs (AMD EPYC).", "Our DFT code, r²SCAN single point (26 atoms, 20 k-points): 49 s on 4 vCPUs (AMD EPYC).", "Our DFT code, r²SCAN single point (26 atoms, 72 k-points): 22 s on 16 vCPUs (AMD EPYC).", "Our DFT code, r²SCAN single point with band energies, 2 runs (26 atoms, 40 k-points): 20 s (bands at 21 k-points) and 45 s (bands at 75 k-points) on 16 vCPUs (AMD EPYC).", "Our DFT code, HSE06 single point with band energies (26 atoms, 24 k-points, bands at 7 k-points): 7.2 min on 32 vCPUs (AMD EPYC).", "Our DFT code, r²SCAN single point with band energies (26 atoms, 32 k-points, bands at 4 k-points): 47 s on 4 vCPUs (AMD EPYC).", "Our DFT code, r²SCAN DFPT Γ-point phonons, permittivity and Born charges with their ground state (26 atoms, 72 k-points, further k-points of its own for the field's response): 9.7 min on 16 vCPUs (AMD EPYC).", "pydefect, finite-size charge corrections, 17 runs: 2 to 5 s each on 4 vCPUs, summing to 47 s.", "Its runs, timed or not, include those on the perfect crystal, and the semilocal search for the defect's structures."]}}